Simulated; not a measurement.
{"formula": "ScVCu4Zn2", "space_group": "P4/mmm", "property": "orbital make-up of the electronic states", "method": {"name": "r²SCAN, with Löwdin's projections of the states", "program": "our DFT code", "known_error": "In our tests on 61 crystals, our DFT code and VASP agreed within 0.05 eV on a centre and 1 point on a share nine times in ten, but another choice of orbitals often changes a share by 10 to 60% of itself, and typically moves a centre by 0.1 eV, or by 0.3 for an early metal's d and 0.7 for a metal's p."}, "notes": ["Our DFT code projects the states on free atoms' orbitals, made orthogonal by Löwdin's method, and our own script averages over energy, so counts and shares are approximate.", "A shell's centre is the mean energy of the middle 80% of its filled states, over all its element's atoms, and its marks are the means around their 10% and 90% points. Its count includes its share of the bonds, so a formally empty shell has one too.", "In our tests against measurement (in arXiv:1505.05245 and arXiv:2007.11150), r²SCAN put the d states of Zn and Cd 1.6 to 3.2 eV too high.", "Energies are from the Fermi level, and states are counted down to −12 eV, or −17 for Sc 3d, V 3d and Zn 3d. A shell may have gaps between its marks, so its centre is a mean and needn't be a level. Weight in a distant band can pull a mark far out, and the centre too.", "Densities of states are of both spins, and are converged to about 5%, except beside narrow peaks and in dips. Those at the Fermi level are averaged over about 0.1 eV, so beside a steep edge they take in its tail.", "The rest of the states lies in shells that aren't named, such as most elements' outer s, or in no orbital, as between the atoms. Most metals' empty p shells aren't projected on, so their neighbours' counts and shares take in part of that weight.", "The d shell of Sc is wide enough to take in part of the neighbours' states, so its weight in the filled states and at the Fermi level can be too high."], "caution": "The crystal's structure or ground state is in some doubt; see the notes after the results.", "values": {"filled_shells": {"Sc 3d": {"electrons_per_atom": 2.2, "centre_eV": -2.35, "lower_mark_eV": -5.6, "upper_mark_eV": -0.4}, "V 3d": {"electrons_per_atom": 4.2, "centre_eV": -1.87, "lower_mark_eV": -4.6, "upper_mark_eV": -0.5}, "Cu 3d": {"electrons_per_atom": 9.7, "centre_eV": -3.49, "lower_mark_eV": -4.4, "upper_mark_eV": -2.6}, "Zn 3d": {"electrons_per_atom": 10.0, "centre_eV": -7.45, "lower_mark_eV": -7.7, "upper_mark_eV": -7.0}}, "states_at_the_fermi_level_per_eV_per_atom": 0.29, "mean_states_per_eV_per_atom_in_ranges_from_the_fermi_level": {"−1.5 to 0 eV": 0.53, "−0.3 to 0 eV": 0.28, "0 to 0.3 eV": 0.33, "0 to 1.5 eV": 0.52}, "shares_at_the_fermi_level_percent": {"Sc 3d": 32, "V 3d": 23, "Cu 3d": 13, "Zn 3d": 1, "the rest": 31}, "states_at_the_fermi_level_per_eV_per_atom_of_its_element": {"Sc 3d": 0.76, "V 3d": 0.54, "Cu 3d": 0.074, "Zn 3d": 0.006}}, "structure": {"cell": {"a": 4.253, "c": 5.958}, "sites": [["Sc", "1a", 0, 0, 0], ["V", "1d", 0.5, 0.5, 0.5], ["Cu", "4i", 0, 0.5, 0.2689], ["Zn", "1b", 0, 0, 0.5], ["Zn", "1c", 0.5, 0.5, 0]], "relaxed_in": "r²SCAN", "starting_structure": "a calculated one from the Open Quantum Materials Database"}, "ground_state": {"method": "r²SCAN", "program": "our DFT code", "energy_above_hull_meV_per_atom": 71, "magnetic_order": "antiferromagnetic"}, "notes_on_the_results": {"notes": ["Within 1.5 eV of the Fermi level the density of states, per eV and atom and averaged over about 0.1 eV, is highest (0.83) at the upper end of that range. Within 1.5 eV of the Fermi level it is lowest (0.25) at −0.30 eV.", "The remaining notes are on the crystal's structure and ground state.", "Only some starts reach its moments, and DFT often gives such a metal moments that the real one lacks, so this one's may not be real."]}, "run_times": {"this_property": ["Our DFT code, r²SCAN single point with density of states (16 atoms, 7×7×7 k-mesh, 12×12×12 k-mesh for the density of states, spin-polarised): 2.8 min on 16 vCPUs (Intel Xeon)."]}}